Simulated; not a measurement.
{"formula": "IrAgIn4", "space_group": "I4/mcm", "property": "Bader charges", "method": {"name": "r²SCAN, with Bader's analysis of the density", "program": "our DFT code", "known_error": "In our tests on over 100 crystals, our DFT code's and VASP's mean charges of an element differed by 0.01 e in the median, and by about 0.3 e at most, in perchlorates, where our DFT code's match a calculation with all the electrons."}, "notes": ["A Bader charge is not an oxidation state: in a salt it's usually smaller, and in an alloy it also counts how the atoms share the space.", "Our own script averages the atoms' charges, and gives any maximum of the density on a bond between two like atoms of a non-metal or metalloid to those atoms.", "Electrons between the atoms, as in an electride, count as an atom's unless the density has a maximum there.", "The values leave out spin–orbit coupling."], "values": {"mean_charges_e": {"Ir": -1.24, "Ag": -0.22, "In": 0.37}, "mean_basin_volumes_Å3": {"Ir": 22.3, "Ag": 19.6, "In": 21.3}}, "structure": {"cell": {"a": 6.677, "c": 11.411}, "sites": [["Ir", "4a", 0, 0, 0.25], ["Ag", "4c", 0, 0, 0], ["In", "16l", 0.162, 0.662, 0.1369]], "relaxed_in": "r²SCAN", "starting_structure": "a calculated one, made by putting other elements into a structure from the Materials Project or the Crystallography Open Database and relaxing it with the learned potential PET-OMat"}, "ground_state": {"method": "r²SCAN", "program": "our DFT code", "energy_above_hull_meV_per_atom": 52, "magnetic_order": "none"}, "run_times": {"this_property": ["Our DFT code, r²SCAN single point with Bader charges (12 atoms, 432 k-points): 43 s on 4 vCPUs (AMD EPYC)."]}}